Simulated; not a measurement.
{"formula": "SiB6", "space_group": "Pm-3m", "property": "the elastic constants, and the bulk, shear and Young's moduli", "method": {"name": "small strains, starting from the crystal as relaxed in rVV10", "program": "VASP 6.6.1", "run_in": "rVV10", "as_run": ["VASP strained the relaxed crystal, in rVV10."], "by_quantity": ["elastic constant C₁₁, elastic constant C₁₂, elastic constant C₁₃, elastic constant C₃₃, elastic constant C₄₄, elastic constant C₆₆: rVV10; from a calculation that gave no moduli"], "in_general": "The cell is strained slightly along each independent direction, its atoms are relaxed, and the elastic constants are read from the stresses, in the ground state's own method and magnetic order. The moduli are Hill's means for a dense polycrystal at 0 K. They say how a perfect crystal gives at first, and nothing of when it yields or breaks. Our DFT code, VASP or ABINIT gives the forces and stresses, and our own scripts fit the constants to them. Outside our DFT code they also relax the atoms, and they correct VASP's stress for its cutoff."}, "notes": ["VASP strained the relaxed crystal, in rVV10."], "caution": "Some of these results are doubtful; see the notes after them.", "structure": {"cell": {"a": 4.145}, "sites": [["Si", "1a", 0, 0, 0], ["B", "6f", 0.2004, 0.5, 0.5]], "relaxed_in": "rVV10", "starting_structure": "a calculated one from the Materials Project"}, "values": {"bulk_modulus_in_GPa": null, "shear_modulus_in_GPa": null, "Young's_modulus_in_GPa": null}, "notes_on_the_results": {"notes": ["Elastic constants in GPa (atoms relaxed under strains of about 1%): C₁₁ = 399, C₁₂ = 22.1, C₄₄ = −5.7.", "The crystal is mechanically unstable, and has no moduli: the strain ε₆ lowers its energy."], "on_the_method": {"caveats": ["The crystal is mechanically unstable, and has no moduli: the strain ε₆ lowers its energy.", "This cubic structure comes from an early report, and calculations find it mechanically unstable. Real SiB₆ is a far larger, disordered orthorhombic crystal."]}}, "run_times": {"this_calculation": ["The learned potential PET-OMat, finite-difference Hessian to precondition DFT's relaxation, 2 runs (7 atoms): 9 to 10 s each on 4 vCPUs (AMD EPYC).", "VASP, rVV10 relaxation in a fixed cell for the elastic constants, 2 runs (7 atoms, 16×16×16 k-mesh, 3 steps): 2.5 to 3.0 min each on 16 vCPUs.", "Together these used 90 vCPU-minutes."]}}